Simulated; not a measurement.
{"formula": "Co2As2O5", "space_group": "P-1", "property": "Bader charges", "method": {"name": "r²SCAN+U (U = 2.3 eV on Co), with Bader's analysis of the density", "program": "our DFT code", "known_error": "In our tests on over 100 crystals, our DFT code's and VASP's mean charges of an element differed by 0.01 e in the median, and by about 0.3 e at most, in perchlorates, where our DFT code's match a calculation with all the electrons."}, "notes": ["Sites are numbered by element in the order of the structure's list, and are given only where an element's atoms differ by 0.05 e or more.", "A Bader charge is not an oxidation state: in a salt it's usually smaller, and in an alloy it also counts how the atoms share the space.", "Our own script averages the atoms' charges, and gives any maximum of the density on a bond between two like atoms of a non-metal or metalloid to those atoms.", "The remaining notes are on the crystal's structure and ground state.", "In our tests on oxides, the gap in r²SCAN with a U missed measured ones by 0.5 eV on average, and was about as often too wide as too narrow.", "r²SCAN+U can choose the wrong magnetic order, or give one to a crystal that really has none."], "caution": "The crystal's structure or ground state is in some doubt; see the notes after the results.", "values": {"mean_charges_e": {"Co": 1.41, "As": 1.78, "O": -1.27}, "charges_of_unlike_sites_e": {"As1": 1.75, "As2": 1.79, "As3": 1.77, "As4": 1.81, "O1": -1.29, "O2": -1.29, "O3": -1.28, "O4": -1.29, "O5": -1.25, "O6": -1.27, "O7": -1.29, "O8": -1.28, "O9": -1.28, "O10": -1.23}, "mean_basin_volumes_Å3": {"Co": 10.1, "As": 17.3, "O": 13.3}}, "structure": {"cell": {"a": 6.265, "b": 9.307, "c": 9.311, "alpha": 65.97, "beta": 78.62, "gamma": 81.98}, "sites": [["Co", "2i", 0.1023, 0.1567, 0.4135], ["Co", "2i", 0.1755, 0.5428, 0.734], ["Co", "2i", 0.3584, 0.3681, 0.0579], ["Co", "2i", 0.4021, 0.8458, 0.6089], ["As", "2i", 0.1131, 0.7476, 0.9642], ["As", "2i", 0.2373, 0.1696, 0.7208], ["As", "2i", 0.2732, 0.9874, 0.2251], ["As", "2i", 0.2851, 0.4908, 0.3906], ["O", "2i", 0.0887, 0.3873, 0.3678], ["O", "2i", 0.1161, 0.7574, 0.7667], ["O", "2i", 0.1267, 0.358, 0.9433], ["O", "2i", 0.1901, 0.9067, 0.4366], ["O", "2i", 0.2749, 0.3781, 0.6086], ["O", "2i", 0.3218, 0.5941, 0.0252], ["O", "2i", 0.3225, 0.0916, 0.571], ["O", "2i", 0.3749, 0.156, 0.2351], ["O", "2i", 0.4778, 0.6106, 0.6671], ["O", "2i", 0.4827, 0.1259, 0.8047]], "relaxed_in": "r²SCAN+U (U = 2.3 eV on Co)", "starting_structure": "a calculated one from the Materials Project"}, "ground_state": {"method": "r²SCAN+U", "program": "our DFT code", "energy_above_hull_meV_per_atom": 0, "magnetic_order": "ferrimagnetic", "kind_of_order_is_decided_in_this_method": false}, "notes_on_the_results": {"notes": ["The remaining notes are on the crystal's structure and ground state.", "The magnetic order is undecided, since the lowest states are too close to rank with confidence.", "The gap depends on the order: in r²SCAN+U and on the same k-points, another state, with opposed spins and no net moment, has a gap that is 0.12 eV wider."]}, "run_times": {"this_property": ["Our DFT code, r²SCAN+U single point with Bader charges (36 atoms, 96 k-points, spin-polarised): 4.1 min on 16 vCPUs (AMD EPYC)."]}}